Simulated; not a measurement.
{"fragment": "CH3CH2CH2CH2", "formula": "C4H9", "face": "C54-TiSi₂(111)", "about": "Part of a network of reactions for the thermal atomic layer deposition of TiSi2 on itself. The slab was cut from the crystal at rev-vdW-DF2's lattice (a = 4.805, b = 8.267, c = 8.541 Å), and is 6.9 Å thick, with its lowest 42% of atoms held and Si outermost. In rev-vdW-DF2 it had the lowest surface energy of 26 endings of 9 low-index faces that aren't polar, each in its smallest cell, at chemical potentials midway between those of the film's equilibria with its two neighbouring solids. In rev-vdW-DF2's tests of this slab with Cl, CO and an adatom, a finer k-mesh than the energies' moved an energy of adsorption by up to 0.01 eV (1.1%), a wider cell (where the site was the same) by 0.006 eV (0.5%), and more held layers by 0.04 eV (3.5%), where the percentages are of those energies' mean size. The film is taken to be this form of the crystal, though it may grow in another, or be amorphous.", "method": "Plane-wave PAW DFT. rev-vdW-DF2 made the structures and vibrations, from starts that learned potentials proposed, and r²SCAN+rVV10, optB88-vdW and RPBE are single points on those structures. optB88-vdW is close kin to rev-vdW-DF2, so their agreement shows little, and RPBE has no dispersion, so it binds large fragments too weakly. A star marks what is adsorbed. Each fragment is alone in its cell on a clean face, where a film that grows is crowded and rough. Energies are electronic, with no zero-point energy unless they say so. The slab is Ti24Si48, with its lowest 30 atoms held, in a cell of 1.36 nm² by 25 Å, with a dipole correction. Its k-mesh is 2×2 shifted for structures and 3×3 for energies, which are extrapolated from a Gaussian smearing of 0.2 eV. Each energy had a search for lower electronic states. rev-vdW-DF2's also tested for a magnet, and the other methods have spin only where it found one. Free molecules and solids were relaxed in rev-vdW-DF2 too, in cells and meshes of their own, and each method has one cutoff for them and the slab. Atoms count as bonded within 1.22 times the sum of their covalent radii plus 0.1 Å, and hollows of different stacking aren't told apart. Wavenumbers are with the slab held still, so by the reduced mass the stretch of a bond to one of its atoms is too low, by up to about half where that atom is much the lighter.", "search": "The learned potential PET-MAD relaxed 112 starts, which were made by docking it at random sites. It then tried 64 changes to the lowest. Another learned potential relaxed 144 more starts. DFT relaxed 5 of the proposed structures.", "known_errors": ["Against 9 binding energies of H, O and small molecules on Ru, Rh and Ir, derived from measurements, the mean absolute error was 0.33 eV (29% of the mean size) in rev-vdW-DF2, 0.49 (43%) in r²SCAN+rVV10, 0.33 (29%) in optB88-vdW and 0.29 (25%) in RPBE. In rev-vdW-DF2, all of them were too strong. RPBE's error is mostly that of NH₃ and two alkanes, which it binds too weakly or not at all. In rev-vdW-DF2, 7 differences between them of over 0.2 eV (0.61 on average) were 25% off, and 100% had the right sign. So rev-vdW-DF2 missed our pass mark (0.2 eV and 25%, with differences under 50% off and 85% right in sign). Trends between faces are barely tested. No measured case had a halogen, a precursor or a large ligand, or was on Mo or a compound.", "A random 75 early fragments were searched again, about three times as hard and from another seed. In rev-vdW-DF2 that found a state over 0.1 eV lower (3% of a mean formation energy) in 6 of them, by at most 0.8 eV. The larger ones among them had had about 50 to 65 starts on PET-MAD, where later ones have 112."], "formation_energy_eV": {"reaction": "4 CH4(g) → CH3CH2CH2CH2* + 3.5 H2(g)", "rev-vdW-DF2": 1.99, "r²SCAN+rVV10": 2.24, "optB88-vdW": 1.97, "RPBE": 3.14, "range": "1.17 eV, 50% of their mean size (0.27 eV without RPBE)", "signs": "agree"}, "in_rev-vdW-DF2": {"bonded": "C to 1 Si", "bonds_to_the_slab_Å": {"C1–Si(s)": [1.92]}, "own_bonds_Å": {"C1–C4": 1.53, "C4–C7": 1.53, "C7–C10": 1.53}, "bader_charge_e": -0.65, "bader_charges_e": {"C1": -0.69, "C4": 0.05, "C7": 0.06, "C10": 0.03}, "work_function_eV": {"clean": 4.68, "with_it": 4.35}, "largest_move_of_a_slab_atom_Å": 0.25, "poses_and_their_eV_above_it_on_the_structures_mesh": [["C to 1 Si", 0.0], ["C to 1 Si", 0.03], ["C to 1 Si", 0.06]], "structure_Å": "C1 0.00 0.00 1.49; H2 0.55 -0.71 2.13; H3 0.81 0.72 1.19; C4 -1.07 0.78 2.27; H5 -1.74 0.07 2.78; H6 -1.70 1.33 1.56; C7 -0.47 1.76 3.28; H8 0.14 1.22 4.02; H9 0.22 2.44 2.74; C10 -1.55 2.58 3.98; H11 -2.14 3.17 3.25; H12 -2.25 1.94 4.53; H13 -1.12 3.29 4.70; Si(s) -0.67 -1.08 0.05"}, "run_times": ["a search for a fragment's poses with the learned potential PET-MAD (85 atoms): 571 s on 16 vCPUs (AMD EPYC).", "relaxations with a learned potential, and not DFT (85 atoms): 20 s on one shared H100.", "rev-vdW-DF2 relaxation of a slab, 6 runs (72 to 85 atoms): 25 to 484 s each on 16 vCPUs (AMD EPYC, Intel Xeon).", "rev-vdW-DF2 single point on a slab, with a search for lower electronic states, 3 runs (72 to 85 atoms): 14 to 451 s each on 16 vCPUs (AMD EPYC).", "r²SCAN+rVV10 single point on a slab, with a search for lower electronic states, 2 runs (72 to 85 atoms): 85 to 169 s each on 16 vCPUs (AMD EPYC).", "optB88-vdW single point on a slab, with a search for lower electronic states, 2 runs (72 to 85 atoms): 27 to 34 s each on 16 vCPUs (AMD EPYC).", "RPBE single point on a slab, with a search for lower electronic states, 2 runs (72 to 85 atoms): 19 to 51 s each on 16 vCPUs (AMD EPYC).", "rev-vdW-DF2 force constants of an adsorbate by finite differences in the DFT code, 3 runs (85 atoms): 439 to 599 s each on 16 vCPUs (AMD EPYC)."]}